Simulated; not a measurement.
{"material": "amorphous SiO₂/largely crystalline HfO₂ with an oxide layer of 75% Sc and 25% Zr", "family": "dipole layers between amorphous silica and largely crystalline hafnia", "design": {"dopant": "Sc", "codopant": "Zr", "share": 25}, "added_cations_1e14_per_cm2": {"Sc": 5.44, "Zr": 1.81}, "method": "Learned potentials made this structure. NEP89 quenched the two films, and PET-MAD relaxed them, and then, with every mass set to 25 u, melted the middle of the stack at 5000 K, held it at 3200 K for 4.5 ps, cooled it to 1400 K in 9 ps and then to 100 K, and relaxed it. r²SCAN at 500 eV (PAW, Γ point, dipole correction) then relaxed it for up to 12 steps, towards 0.12 eV/Å. Atoms tagged 0 stayed where the potentials put them, and those tagged 2 moved as one body. The undoped stacks' and crystalline oxides' values were calculated beforehand in the DFT code, with the same PAW files. A threshold shift is the vacuum step of a blank, which is the same stack with a layer of HfO₂, less this stack's.", "check_against_measurements": "This method missed its check: for six elements, differences between mean shifts were 0.32 V off, where 0.25 was allowed and predicting no change gives 0.44. That supports a large change's direction, and not its size. The other quantities are unchecked. Measured with Sc alone, in other stacks: −0.05 V for a whole film of its oxide, with fixed charge taken out (Adachi et al., ECS Transactions 11(4), 157, 2007). No measured shift was compared for Zr.", "limits": "There is no silicon channel, gate metal or fixed charge, and the layer was put at the interface by hand. The potentials have no explicit long-range electrostatics. PET-MAD's energies favour large dipoles more than r²SCAN's do, so it probably exaggerates differences between layers. The slab's free faces can set its gap. The melt's height is fixed by an assumed volume for each oxide, which the added thickness mostly repeats.", "note": "This is one small glass. Its step scatters from glass to glass by 0.6 to 1.2 V, depending on the layer, so only the mean of many is a prediction. A state's shares are as the DFT code divides it among the atoms, and another division would give other shares.", "zero_of_the_shifts": "The blank only adds HfO₂ to HfO₂, which should shift nothing, yet its vacuum step lies 0.26 ± 0.05 V from that of the stack with no layer, for an unknown cause. So the zero of these shifts is unsure by about that much, and those from the blank were mostly more negative than the measured ones. This layer's mean shift is negative from the blank and positive from the stack with no layer, so the calculation doesn't show which way it moves a threshold.", "threshold_shift_of_all_cells_V": {"mean": -0.124, "standard_error": 0.065, "cells": 127, "mean_from_the_stack_with_no_layer": 0.14}, "r2SCAN": {"vacuum_step_hafnia_less_silica_eV": -1.129, "slab_gap_eV": 3.678, "highest_filled_state_shares": {"Si": 0.0, "O": 0.95, "Hf": 0.04, "Sc": 0.01, "Zr": 0.0}, "lowest_empty_state_shares": {"Si": 0.02, "O": 0.32, "Hf": 0.1, "Sc": 0.04, "Zr": 0.53}, "threshold_shift_V": -0.723, "largest_force_left_eV_per_angstrom": 0.114, "dopants": {"Sc": {"effective_coordination_number": 4.32, "oxygen_bond_angstrom": 2.023, "share_of_its_oxygens_on_Si": 0.48, "share_of_its_oxygens_on_Hf": 0.56}, "Zr": {"effective_coordination_number": 4.18, "oxygen_bond_angstrom": 2.028, "share_of_its_oxygens_on_Si": 0.67, "share_of_its_oxygens_on_Hf": 0.44}}, "Si_O_Si_bridges": 40, "oxygens_on_one_Si": 16, "O_O_bonds": 0}, "structure_from_the_learned_potentials": {"cell_angstrom": [10.5, 10.5, 29.0], "elements": "Si Si Si O O O O O Si O O O O O O O O O Si O Si O O O Si O O O O O Si O Si O O Si Si O Si Si Si O O O Si O O O Si O O Si O Si Si O O O O O O O O Si O O O Si Si O Si Si Hf O O Hf Hf O Hf O O O O O O Hf O Hf O Hf Hf O O Hf Hf O O O O Hf O O Hf O O O O Hf Hf Hf O Hf O O O O O Hf O O O O O Hf O Hf Hf O Hf O O O Hf O Hf O O O O O Hf O O O O Sc O O O Sc O Sc O Sc Zr O O O Sc O O O O Zr Sc", "tags": "101000110010010110110100101010110101100011110110011011010001100101011000122122212221121222221212122211121121112211112121112121221111222221211121111111111111111111111", "positions_angstrom": [[5.865, 6.963, 13.793], [5.356, 6.507, 5.964], [5.592, 1.47, 9.25], [4.18, 5.397, 5.802], [1.628, 4.806, 5.731], [1.114, 8.47, 7.898], [4.824, 1.958, 10.566], [6.061, 3.788, 11.83], [8.049, 5.33, 6.175], [6.78, 2.412, 8.628], [4.926, 1.713, 13.264], [6.089, 2.103, 6.111], [2.906, 4.525, 8.027], [9.977, 0.58, 12.509], [0.042, 10.028, 6.099], [8.825, 2.468, 15.59], [5.169, 6.196, 12.483], [6.75, 5.894, 5.37], [3.145, 5.555, 9.248], [4.82, 8.184, 13.878], [1.043, 8.726, 6.305], [5.462, 9.8, 11.99], [2.514, 9.02, 5.746], [9.442, 9.755, 8.432], [0.368, 1.872, 9.618], [4.476, 9.098, 7.65], [2.544, 7.617, 11.79], [7.927, 3.803, 6.684], [1.564, 9.778, 12.762], [8.487, 1.21, 6.88], [0.573, 4.648, 10.471], [1.316, 1.049, 10.672], [0.017, 8.71, 9.055], [0.535, 4.538, 12.05], [3.513, 2.834, 6.09], [1.089, 0.809, 12.285], [8.908, 1.664, 11.925], [0.571, 7.324, 5.645], [4.574, 1.642, 6.463], [4.758, 7.742, 8.484], [4.795, 2.725, 12.019], [9.4, 1.951, 10.375], [6.355, 0.076, 9.608], [3.524, 3.686, 12.14], [0.358, 5.767, 6.084], [0.933, 3.36, 9.578], [0.763, 9.034, 10.405], [5.62, 6.753, 7.546], [9.351, 6.058, 8.61], [1.774, 5.668, 10.09], [9.548, 5.139, 9.959], [4.083, 9.208, 6.069], [4.534, 5.252, 10.098], [9.35, 3.452, 14.451], [9.804, 0.37, 7.303], [9.514, 7.468, 9.434], [4.896, 7.964, 5.344], [0.142, 5.61, 7.705], [4.504, 1.344, 8.068], [5.294, 8.01, 9.961], [8.951, 2.914, 12.95], [0.369, 1.413, 8.007], [4.37, 0.25, 5.645], [5.733, 5.235, 11.214], [9.456, 5.36, 5.349], [10.386, 7.782, 12.549], [3.315, 7.041, 8.65], [1.204, 8.44, 11.833], [6.782, 10.171, 11.107], [8.207, 6.273, 7.496], [3.06, 4.377, 6.403], [7.349, 2.369, 7.092], [8.161, 4.091, 19.48], [9.827, 5.219, 23.6], [6.33, 8.026, 23.655], [8.01, 7.434, 19.169], [1.08, 9.177, 23.224], [9.829, 10.469, 23.601], [8.077, 3.926, 23.228], [3.604, 4.194, 17.307], [1.079, 7.707, 21.833], [1.077, 5.182, 21.642], [2.827, 5.219, 23.595], [0.862, 2.473, 17.404], [8.378, 2.371, 18.579], [2.829, 1.343, 22.125], [8.63, 4.895, 14.695], [8.081, 9.176, 23.228], [6.325, 2.776, 23.656], [6.328, 1.34, 22.13], [1.078, 3.927, 23.223], [8.076, 2.455, 21.842], [6.217, 1.189, 20.021], [2.829, 6.593, 22.125], [8.006, 0.521, 19.464], [4.587, 10.432, 21.643], [7.449, 7.851, 17.253], [2.829, 8.029, 23.651], [4.584, 5.183, 21.644], [4.579, 3.926, 23.226], [2.337, 3.99, 19.518], [2.842, 5.032, 15.008], [0.525, 9.445, 19.759], [8.079, 7.706, 21.839], [5.151, 5.89, 18.133], [7.124, 5.98, 10.84], [8.078, 5.18, 21.645], [4.164, 5.884, 16.334], [1.021, 5.694, 19.385], [4.448, 0.248, 19.363], [4.581, 7.707, 21.837], [9.826, 1.34, 22.128], [0.906, 10.445, 18.156], [9.955, 1.028, 20.076], [10.23, 4.013, 19.648], [6.382, 6.764, 20.073], [8.078, 10.43, 21.646], [2.397, 9.222, 17.39], [6.328, 5.217, 23.602], [9.765, 10.332, 15.498], [0.452, 3.744, 14.784], [3.237, 9.106, 19.524], [1.077, 10.432, 21.641], [8.053, 9.403, 16.026], [9.832, 8.028, 23.651], [4.651, 7.663, 19.164], [4.582, 9.177, 23.226], [1.076, 2.456, 21.834], [1.665, 4.031, 16.465], [1.123, 7.864, 18.731], [8.216, 5.526, 17.998], [2.851, 1.354, 20.028], [6.33, 6.59, 22.129], [4.579, 2.457, 21.836], [9.828, 6.592, 22.127], [6.329, 10.467, 23.604], [2.83, 10.469, 23.594], [8.121, 0.136, 17.526], [2.826, 2.779, 23.649], [5.955, 6.155, 15.238], [4.324, 4.549, 19.412], [5.948, 9.201, 19.164], [9.829, 2.778, 23.653], [9.681, 6.563, 20.019], [3.112, 6.353, 19.945], [9.675, 1.423, 16.924], [3.728, 7.633, 17.219], [7.408, 7.23, 13.376], [9.047, 9.131, 19.511], [0.237, 8.923, 14.55], [1.734, 1.888, 13.225], [1.096, 2.424, 19.446], [7.463, 0.956, 11.846], [1.971, 3.896, 13.253], [8.472, 7.206, 11.656], [3.824, 0.128, 17.468], [1.813, 8.886, 15.556], [9.238, 7.714, 15.424], [4.406, 8.049, 11.7], [6.156, 3.861, 19.656], [6.666, 10.066, 14.898], [0.9, 5.488, 17.409], [7.849, 8.94, 11.144], [8.096, 6.188, 16.047], [5.1, 10.384, 13.912]]}, "structure_after_r2SCAN": {"cell_angstrom": [10.5, 10.5, 29.0], "elements": "Si Si Si O O O O O Si O O O O O O O O O Si O Si O O O Si O O O O O Si O Si O O Si Si O Si Si Si O O O Si O O O Si O O Si O Si Si O O O O O O O O Si O O O Si Si O Si Si Hf O O Hf Hf O Hf O O O O O O Hf O Hf O Hf Hf O O Hf Hf O O O O Hf O O Hf O O O O Hf Hf Hf O Hf O O O O O Hf O O O O O Hf O Hf Hf O Hf O O O Hf O Hf O O O O O Hf O O O O Sc O O O Sc O Sc O Sc Zr O O O Sc O O O O Zr Sc", "tags": "101000110010010110110100101010110101100011110110011011010001100101011000122122212221121222221212122211121121112211112121112121221111222221211121111111111111111111111", "positions_angstrom": [[5.764, 6.921, 13.75], [5.356, 6.507, 5.964], [5.596, 1.461, 9.245], [4.18, 5.397, 5.802], [1.628, 4.806, 5.731], [1.114, 8.47, 7.898], [4.816, 1.935, 10.556], [6.025, 3.773, 11.817], [8.049, 5.33, 6.175], [6.78, 2.412, 8.628], [4.889, 1.71, 13.243], [6.089, 2.103, 6.111], [2.906, 4.525, 8.027], [9.968, 0.55, 12.476], [0.042, 10.028, 6.099], [8.617, 2.445, 15.475], [5.107, 6.173, 12.422], [6.75, 5.894, 5.37], [3.123, 5.556, 9.242], [4.733, 8.152, 13.82], [1.043, 8.726, 6.305], [5.386, 9.801, 11.939], [2.514, 9.02, 5.746], [9.442, 9.755, 8.432], [0.369, 1.86, 9.61], [4.476, 9.098, 7.65], [2.498, 7.547, 11.768], [7.927, 3.803, 6.684], [1.558, 9.738, 12.721], [8.487, 1.21, 6.88], [0.554, 4.642, 10.457], [1.321, 1.042, 10.657], [0.017, 8.71, 9.055], [0.508, 4.524, 12.031], [3.513, 2.834, 6.09], [1.085, 0.769, 12.265], [8.884, 1.608, 11.867], [0.571, 7.324, 5.645], [4.574, 1.642, 6.463], [4.758, 7.742, 8.484], [4.756, 2.714, 11.999], [9.388, 1.894, 10.326], [6.344, 0.054, 9.573], [3.478, 3.669, 12.106], [0.358, 5.767, 6.084], [0.914, 3.353, 9.57], [0.77, 9.035, 10.393], [5.62, 6.753, 7.546], [9.351, 6.058, 8.61], [1.741, 5.668, 10.062], [9.528, 5.13, 9.948], [4.083, 9.208, 6.069], [4.513, 5.219, 10.06], [9.231, 3.406, 14.361], [9.804, 0.37, 7.303], [9.519, 7.466, 9.427], [4.896, 7.964, 5.344], [0.142, 5.61, 7.705], [4.504, 1.344, 8.068], [5.306, 7.994, 9.954], [8.899, 2.886, 12.845], [0.369, 1.413, 8.007], [4.37, 0.25, 5.645], [5.697, 5.207, 11.18], [9.456, 5.36, 5.349], [10.335, 7.758, 12.492], [3.315, 7.041, 8.65], [1.182, 8.402, 11.812], [6.732, 10.131, 11.081], [8.207, 6.273, 7.496], [3.06, 4.377, 6.403], [7.349, 2.369, 7.092], [7.842, 4.005, 19.368], [9.493, 5.107, 23.466], [5.996, 7.914, 23.522], [7.687, 7.348, 19.041], [0.746, 9.065, 23.091], [9.495, 10.357, 23.468], [7.744, 3.814, 23.096], [3.403, 4.083, 17.202], [0.745, 7.595, 21.7], [0.743, 5.071, 21.508], [2.494, 5.107, 23.462], [0.592, 2.383, 17.319], [8.047, 2.287, 18.469], [2.495, 1.231, 21.992], [8.55, 4.874, 14.551], [7.747, 9.064, 23.095], [5.992, 2.664, 23.523], [5.994, 1.228, 21.997], [0.744, 3.815, 23.09], [7.742, 2.343, 21.709], [5.89, 1.073, 19.888], [2.496, 6.481, 21.992], [7.692, 0.44, 19.326], [4.253, 10.32, 21.51], [7.238, 7.764, 17.104], [2.496, 7.917, 23.518], [4.25, 5.071, 21.51], [4.245, 3.815, 23.093], [2.01, 3.909, 19.336], [2.663, 4.959, 14.95], [0.207, 9.346, 19.617], [7.745, 7.594, 21.706], [4.881, 5.797, 18.056], [7.089, 5.947, 10.794], [7.744, 5.068, 21.512], [3.998, 5.796, 16.239], [0.697, 5.617, 19.248], [4.132, 0.148, 19.233], [4.247, 7.595, 21.704], [9.492, 1.229, 21.995], [0.598, 10.319, 18.009], [9.642, 0.934, 19.938], [9.906, 3.921, 19.53], [6.07, 6.674, 19.958], [7.744, 10.319, 21.513], [2.115, 9.114, 17.272], [5.994, 5.105, 23.469], [9.586, 10.276, 15.414], [0.331, 3.62, 14.709], [2.909, 9.017, 19.394], [0.743, 10.32, 21.508], [7.896, 9.316, 15.913], [9.498, 7.916, 23.518], [4.324, 7.557, 19.073], [4.248, 9.065, 23.093], [0.742, 2.344, 21.701], [1.466, 3.918, 16.426], [0.802, 7.751, 18.606], [7.917, 5.425, 17.88], [2.534, 1.261, 19.897], [5.996, 6.478, 21.996], [4.245, 2.345, 21.703], [9.494, 6.48, 21.994], [5.995, 10.355, 23.471], [2.496, 10.357, 23.461], [7.865, 0.055, 17.396], [2.493, 2.667, 23.516], [5.817, 6.069, 15.162], [4.024, 4.434, 19.294], [5.622, 9.083, 19.013], [9.495, 2.666, 23.52], [9.348, 6.468, 19.887], [2.781, 6.252, 19.825], [9.421, 1.351, 16.814], [3.446, 7.515, 17.118], [7.312, 7.195, 13.353], [8.728, 9.038, 19.378], [0.058, 8.87, 14.447], [1.747, 1.826, 13.213], [0.774, 2.348, 19.359], [7.439, 0.908, 11.804], [1.92, 3.852, 13.243], [8.414, 7.154, 11.643], [3.533, 0.022, 17.334], [1.631, 8.76, 15.423], [9.117, 7.65, 15.356], [4.349, 8.044, 11.658], [5.842, 3.748, 19.563], [6.599, 10.027, 14.723], [0.574, 5.364, 17.277], [7.79, 8.894, 11.146], [7.973, 6.106, 15.946], [4.986, 10.374, 13.861]]}, "run_times": ["melt and quench of 2 cells with the learned potential PET-MAD, 64 runs (165 atoms): 1,986 to 4,777 s each on 4 vCPUs (AMD EPYC, Intel Xeon).", "r²SCAN relaxation, 128 runs (165 atoms): 116 to 967 s each on 16 vCPUs (AMD EPYC, Intel Xeon).", "HSE06 single point, 4 runs (165 atoms): 430 to 681 s each on 16 vCPUs (AMD EPYC)."]}